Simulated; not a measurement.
{"formula": "MnPd3Ag", "space_group": "P2_1/m", "property": "orbital make-up of the electronic states", "method": {"name": "r²SCAN, with Löwdin's projections of the states", "program": "our DFT code", "known_error": "In our tests on 61 crystals, our DFT code and VASP agreed within 0.05 eV on a centre and 1 point on a share nine times in ten, but another choice of orbitals often changes a share by 10 to 60% of itself, and typically moves a centre by 0.1 eV, or by 0.3 for an early metal's d and 0.7 for a metal's p."}, "notes": ["Our DFT code projects the states on free atoms' orbitals, made orthogonal by Löwdin's method, and our own script averages over energy, so counts and shares are approximate.", "A shell's centre is the mean energy of the middle 80% of its filled states, over all its element's atoms, and its marks are the means around their 10% and 90% points. Its count includes its share of the bonds, so a formally empty shell has one too.", "Energies are from the Fermi level, and states are counted down to −12 eV. A shell may have gaps between its marks, so its centre is a mean and needn't be a level. Weight in a distant band can pull a mark far out, and the centre too.", "Densities of states are of both spins, and are converged to about 5%, except beside narrow peaks and in dips. Those at the Fermi level are averaged over about 0.1 eV, so beside a steep edge they take in its tail.", "The remaining notes are on the crystal's structure and ground state.", "A non-collinear magnetic order, of which none was calculated, may be lower.", "r²SCAN can give a metal moments that are too large, or that the real one lacks, and can choose the wrong order."], "caution": "Some of these results are doubtful; see the notes after them.", "values": {"filled_shells": {"Mn 3d": {"electrons_per_atom": 5.4, "centre_eV": -3.21, "lower_mark_eV": -4.8, "upper_mark_eV": -1.4}, "Pd 4d": {"electrons_per_atom": 9.5, "centre_eV": -2.54, "lower_mark_eV": -4.7, "upper_mark_eV": -0.8}, "Ag 4d": {"electrons_per_atom": 9.8, "centre_eV": -4.69, "lower_mark_eV": -5.7, "upper_mark_eV": -2.5}}, "states_at_the_fermi_level_per_eV_per_atom": 0.33, "mean_states_per_eV_per_atom_in_ranges_from_the_fermi_level": {"−1.5 to 0 eV": 1.21, "−0.3 to 0 eV": 0.3, "0 to 0.3 eV": 0.36, "0 to 1.5 eV": 0.38}, "shares_at_the_fermi_level_percent": {"Pd 4d": 47, "Mn 3d": 8, "Ag 4d": 3, "the rest": 42}, "states_at_the_fermi_level_per_eV_per_atom_of_its_element": {"Mn 3d": 0.13, "Pd 4d": 0.26, "Ag 4d": 0.052}}, "structure": {"cell": {"a": 4.853, "b": 4.542, "c": 7.39, "beta": 109.11}, "sites": [["Mn", "2e", 0.2378, 0.25, 0.3074], ["Pd", "2e", 0.0299, 0.25, 0.8991], ["Pd", "2e", 0.4338, 0.25, 0.695], ["Pd", "2e", 0.8347, 0.25, 0.4986], ["Ag", "2e", 0.634, 0.25, 0.1007]], "relaxed_in": "r²SCAN", "starting_structure": "a calculated one from the Alexandria database"}, "ground_state": {"method": "r²SCAN", "program": "our DFT code", "energy_above_hull_meV_per_atom": 43, "magnetic_order": "antiferromagnetic"}, "notes_on_the_results": {"notes": ["Within 1.5 eV of the Fermi level the density of states, per eV and atom and averaged over about 0.1 eV, is highest (1.85) at the lower end of that range. Within 1.5 eV of the Fermi level it is lowest (0.29) at −0.15 eV.", "The rest of the states lies in shells that aren't named, such as most elements' outer s, or in no orbital, as between the atoms. At the Fermi level it is so large that the named shells are a poor description. Most metals' empty p shells aren't projected on, so their neighbours' counts and shares take in part of that weight."]}, "run_times": {"this_property": ["Our DFT code, r²SCAN single point with density of states (20 atoms, 160 k-points, 1,050-point k-mesh for the density of states, spin-polarised): 8.5 min on 16 vCPUs (Intel Xeon)."]}}